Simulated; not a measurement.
{"formula": "Ni5FeO4(BO3)2", "space_group": "Pmc2_1", "property": "band gap", "method": {"name": "HSE06, without phonons or spin–orbit coupling", "program": "dft", "known_error": "In our tests on 44 magnetic insulators of 3d metals, HSE06 missed the measured gap, mostly an edge of absorption, by 0.7 eV on average, and was usually too wide."}, "notes": ["Whether the gap is direct is judged in the zone of the magnetic cell, which is twice as large as the crystal's primitive cell and folds its bands.", "HSE06 can hold up moments and open a false gap in a compound that is really a metal, as many with one d electron or a mixed valence are.", "The remaining notes are on the crystal's structure and ground state.", "r²SCAN+U can choose the wrong magnetic order, or give one to a crystal that really has none."], "structure": {"cell": {"a": 2.973, "b": 9.149, "c": 12.262}, "sites": [["Ni", "2a", 0, 0.245, 0], ["Ni", "2a", 0, 0.2461, 0.281], ["Ni", "2a", 0, 0.2463, 0.562], ["Ni", "2b", 0.5, 0.0091, 0.1673], ["Ni", "2b", 0.5, 0.2469, 0.7816], ["Fe", "2b", 0.5, 0.4894, 0.3965], ["B", "2b", 0.5, 0.0262, 0.4206], ["B", "2b", 0.5, 0.4766, 0.1423], ["O", "2a", 0, 0.1289, 0.7016], ["O", "2a", 0, 0.1385, 0.1384], ["O", "2a", 0, 0.3575, 0.425], ["O", "2a", 0, 0.3622, 0.8578], ["O", "2b", 0.5, 0.1013, 0.3234], ["O", "2b", 0.5, 0.1001, 0.5179], ["O", "2b", 0.5, 0.125, 0.9217], ["O", "2b", 0.5, 0.3732, 0.641], ["O", "2b", 0.5, 0.3996, 0.0447], ["O", "2b", 0.5, 0.4, 0.2391]], "relaxed_in": "r²SCAN+U (U = 2.4 eV on Ni and 2.5 eV on Fe)", "starting_structure": "a guess, made by putting other elements into another crystal's structure, and relaxing or resizing it with learned potentials"}, "values": {"band_gap_eV": 1.19, "gap_type": "indirect", "least_direct_gap_eV": 1.4, "sizes_of_the_largest_moments_within_atomic_spheres_μB": {"Fe": 3.98, "Ni": 1.71, "O": 0.18}}, "ground_state": {"method": "r²SCAN+U", "program": "dft", "energy_above_hull_meV_per_atom": 0, "band_gap_eV": 0.21, "magnetic_order": "antiferromagnetic"}, "run_times": {"this_property": ["HSE06 single point with band energies (72 atoms, 10 k-points, bands at 3 k-points, spin-polarised): 2.2 min on 32 vCPUs (AMD EPYC)."]}}